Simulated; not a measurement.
{"formula": "NiRhP", "space_group": "P4/nmm", "property": "dilute substitutional solute", "of": {"solute": "Si"}, "method": {"name": "r²SCAN supercell, relaxed in a fixed cell and corrected for its strain", "program": "dft", "known_error": "In pure non-magnetic metals, plain r²SCAN missed 22 measured heats of solution by 0.13 eV on average and up to 0.5, 32 changes of volume by 0.6 Å³ and up to 3.8, with transition metals' the worst, and 18 bindings with a vacancy by 0.07 eV and up to 0.2, and all three heats at saturation were 0.3 to 0.7 eV too high; no compound was checked."}, "notes": ["One atom of Si took the place of one of P or Ni or Rh in a supercell of 60 atoms that repeats every 9.7 Å, and the atoms were relaxed in the fixed cell. Each of three unlike sites was calculated."], "structure": {"origin_choice": 2, "cell": {"a": 3.491, "c": 5.833}, "sites": [["Ni", "2a", 0.75, 0.25, 0], ["Rh", "2c", 0.25, 0.25, 0.3682], ["P", "2c", 0.25, 0.25, 0.753]], "relaxed_in": "r²SCAN", "starting_structure": "a calculated one from the Materials Project"}, "values": {"replaces": "P", "heat_of_solution_from_its_element_eV": -1.79, "chemical_potential_of_the_replaced_atom_for_that_heat_from_its_element_eV": -1.65, "heat_of_solution_at_saturation_eV": -0.1, "change_of_volume_Å3_per_solute_atom": 0.7}, "ground_state": {"method": "r²SCAN", "program": "dft", "energy_above_hull_meV_per_atom": 0, "magnetic_order": "none"}, "notes_on_the_results": {"notes": ["Its heat of solution on P is −1.79 eV, counted from Si (space group Fd-3m), so dissolving it gives off heat. That is for the growth of the host that favours the solute most, with a chemical potential, counted from the element at 0 K, of −1.65 eV for P, in equilibrium with solid Rh₂P from the Materials Project and solid Ni₃P from the Materials Project. The heat would be 2.48 eV on Ni and 2.98 eV on Rh, in the growth that favours each. So those differences needn't be site preferences. The Si prefers the site of P to that of Ni by 4.79 eV where the host is grown poorest in P, and the site of P to that of Ni by 3.26 eV where it is poorest in Ni or Rh. At saturation the heat on P is −0.10 eV, with chemical potentials, counted from the elements at 0 K, of −0.67 eV for Si and −0.62 eV for P, in equilibrium with solid NiRhSi (structure by analogy). That heat depends on how stable solid NiRhSi really is, for which only a predicted structure was used. With little or no cost even then, it may dissolve far beyond the dilute limit, or form a compound that isn't listed.", "With the Si on P, relaxing moves the nearest atoms: 5 Rh by between 0.02 Å inwards and 0.08 Å outwards; 4 Ni by 0.03 Å outwards. The Si ends 0.03 Å off the site, and as nearest neighbours has 5 Rh at 2.30 to 2.54 Å and 4 Ni at 2.31 Å. By the cell's stress and the host's bulk modulus, each atom of Si would swell the crystal by 0.7 Å³, or 6% of a mean atom's volume. This state has no moments, and no run started with one on the solute.", "On Ni the Si would change the volume by +5.1 Å³, and has 4 Ni at 2.34 Å, 4 P at 2.45 Å and 4 Rh at 2.72 Å. On Rh it would change the volume by +4.4 Å³, and has 5 P at 2.36 to 2.62 Å and 4 Ni at 2.39 Å.", "No site between the atoms was calculated. Each cell was relaxed again after the Si had been pushed 0.3 Å off its place, so that no symmetry could hold it. That gained no more than 0.02 eV. A lower form may still have been missed. Zero-point motion and the entropy of vibrations are left out."]}, "run_times": {"this_property": ["Choice of a supercell: 3 s on 16 vCPUs (AMD EPYC).", "r²SCAN single point, 3 runs (6 atoms, 1,920 k-points): 15 to 18 s each on 4 vCPUs (AMD EPYC), summing to 49 s.", "r²SCAN single point, 6 runs (60 atoms): from 44 s (3×3×3 k-mesh, spin-polarised) to 89 s (192 k-points) on 16 vCPUs (AMD EPYC), summing to 6.6 min.", "r²SCAN relaxation in a fixed cell, 9 runs (60 atoms, 3×3×3 k-mesh): from 25 s (4 steps) to 97 s (6 steps) on 16 vCPUs (AMD EPYC), summing to 7.9 min.", "Together these used 3.9 vCPU-hours.", "Its runs, timed or not, include those on the perfect crystal, but not any shared ones behind its elements' energies and its competing phases."]}}